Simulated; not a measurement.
{"formula": "Ca3Ga2P4", "space_group": "C2/c", "property": "surface energy and band edges", "of": {"face": "(1 0 0)", "termination": "half a plane of Ca, with P at 1.44 Å beneath it as cut"}, "method": {"name": "r²SCAN on a slab, with HSE06 for the band edges that are marked so", "program": "dft", "known_error": "In our tests on ten faces, ionisation energies were on average 0.4 eV off in HSE06 and 0.8 in r²SCAN, and up to 1.1 and 1.7 too low (MgO), and seven faces' affinities 0.3 and 0.4 eV off on average, and up to 0.9 and 1.2; the surface energy is untested."}, "notes": ["The cut leaves half of one plane on each side, and a face that ends in a whole plane can have very different values.", "The cut breaks 15.7 Ca–P (2.82 to 3.03 Å) bonds per nm², for the two new faces together.", "The slab is bare and stoichiometric. A learned potential (PET-OMat) chose its cut and starting positions, from which r²SCAN relaxed it, with its middle held. A reconstruction may have been missed.", "The remaining notes are on the crystal's structure and ground state.", "The gap in r²SCAN is typically 20 to 30% too narrow, by our tests."], "values": {"surface_energy_J_per_m2": 0.73, "ionisation_energy_eV": 2.34, "electron_affinity_eV": 1.03, "ionisation_energy_hse06_eV": 2.52, "electron_affinity_hse06_eV": 0.83, "gap_at_face_eV": 1.31, "tensile_surface_stress_averaged_over_directions_N_per_m": 0.6, "outer_atoms_move_out_from_slab_middle_A": {"Ca": -0.28}}, "structure": {"cell": {"a": 12.619, "b": 9.851, "c": 6.454, "beta": 91.02}, "sites": [["Ca", "4e", 0, 0.1004, 0.25], ["Ca", "8f", 0.1215, 0.3728, 0.9759], ["Ga", "8f", 0.2026, 0.1213, 0.5918], ["P", "8f", 0.1141, 0.3279, 0.4785], ["P", "8f", 0.1539, 0.088, 0.9382]], "relaxed_in": "r²SCAN", "starting_structure": "a calculated one from the Materials Project", "slab": {"atoms": 54, "thickness_A": 18.9, "surface_cell": {"a": 6.45, "b": 9.85, "gamma": 90.0}}}, "ground_state": {"method": "r²SCAN", "program": "dft", "energy_above_hull_meV_per_atom": 0, "magnetic_order": "none"}, "notes_on_the_results": {"notes": ["Another cut of this face gives 0.69 J/m²."]}, "run_times": {"this_property": ["The learned potential PET-OMat, first guess at the structure, which DFT may not use (18 atoms): 9 s on 4 vCPUs (AMD EPYC).", "The learned potential PET-OMat, screening and relaxations of candidate slabs, 3 runs (at most 128 atoms): from 52 s (1 face) to 4.2 min (14 faces) on 16 vCPUs, summing to 6.3 min.", "r²SCAN relaxation in a fixed cell, 10 runs (cell with vacuum): from 17 s (36 atoms, 6 k-points, 5 steps) to 1.9 min (108 atoms, 4 k-points, 6 steps) on 16 vCPUs (AMD EPYC), summing to 5.8 min.", "r²SCAN single point, 11 runs (cell with vacuum): from 14 s (36 atoms, 12 k-points) to 58 s (108 atoms, 6 k-points) on 16 vCPUs (AMD EPYC), summing to 4.8 min.", "r²SCAN single point, 7 runs: from 21 s (18 atoms, 54 k-points) to 36 s (36 atoms, 4 k-points, cell with vacuum) on 4 vCPUs (AMD EPYC), summing to 3.3 min.", "r²SCAN single point with band energies, 5 runs (cell with vacuum): from 48 s (54 atoms, 12 k-points, bands at 14 k-points) to 2.3 min (108 atoms, 6 k-points, bands at 12 k-points) on 16 vCPUs (AMD EPYC), summing to 6.1 min.", "r²SCAN single point with band energies, 2 runs (18 atoms, bands at 1 k-point): 15 s (30 k-points) and 20 s (50 k-points) on 4 vCPUs (AMD EPYC).", "HSE06 single point with band energies (18 atoms, 50 k-points, bands at 3 k-points): 31 s on 32 vCPUs (AMD EPYC).", "HSE06 single point (72 atoms, 2 k-points, cell with vacuum): 36 min on 32 vCPUs (AMD EPYC).", "HSE06 single point, 4 runs (36 atoms, 4 k-points, cell with vacuum): 7.6 to 13 min each on 16 vCPUs (AMD EPYC), summing to 41 min.", "Together these used 37 vCPU-hours.", "These runs were for 5 cuts of its faces together."]}}